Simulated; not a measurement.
{"formula": "Ba2Cu2FeO6", "space_group": "R-3m", "property": "relaxed structure and formation energy", "method": {"name": "r²SCAN+U (U = 2.5 eV on Fe)", "program": "dft", "known_error": "On oxides and halides with a U in our tests, it missed measured formation enthalpies by 0.03 eV per atom and volumes by 1% on average. Its competing phases and elements may have used any of our builds. Put on one zero, their energies agreed within 0.13 meV per atom in nine of ten, but about one magnetic run in fifty ended in another state."}, "notes": ["A learned potential took the relaxation's first steps, and DFT finished it. No distortion of lower symmetry was looked for, except any that an order of spins or orbitals brings, so the crystal may be unstable against one.", "The hull is built from a list of measured and predicted phases of these elements, in the same method. Most of those were relaxed by a learned potential and then loosely by DFT, which in a few left the potential's cell as it was.", "The energies of the metals with a U, and of O₂, F₂ and Cl₂, each have a shift that is fitted to measured formation enthalpies.", "The states at the Fermi level are averaged over about 0.1 eV.", "The formation energy is relative to bcc Ba, fcc Cu, Fe's fitted energy and O₂'s fitted energy.", "Our list of phases has no other structure of this formula, so none was compared.", "r²SCAN binds monovalent Cu in oxides too weakly against divalent Cu and the metal, by about 0.1 eV for each Cu atom in our test against measurement. So it makes Cu₂O unstable against CuO and Cu, though the real one is stable.", "r²SCAN+U can choose the wrong magnetic order, or give one to a crystal that really has none."], "caution": "Some of these results are doubtful; see the notes after them.", "values": {"formation_energy_eV_per_atom": -1.744, "energy_above_hull_meV_per_atom": 145, "band_gap_eV": 0.0, "states_at_fermi_level_per_eV_per_atom": 0.35, "unenhanced_sommerfeld_coefficient_mJ_per_K2_per_mol_of_atoms": 0.83, "density_g_per_cm3": 5.93, "volume_Å3_per_atom": 14.09, "magnetic_order": "ferrimagnetic", "kind_of_order_is_decided_in_this_method": false, "net_moment_μB_per_formula_unit": 2.0, "dimensions_of_bonding": 3, "is_polar": false, "nearest_neighbours_Å": {"Cu–O": 1.81, "Fe–O": 1.99, "Ba–O": 2.77}, "neighbours": {"Ba": "9 O (3 at 2.77 and 6 at 2.95 Å) [3 more O at 3.51 Å]", "Cu": "3 O at 1.81 Å and 1 Cu at 2.61 Å [CuO₃ trigonal plane]", "Fe": "6 O at 1.99 Å [FeO₆ octahedron, angles 85 to 95°]", "O": "1 Cu at 1.81 Å, 1 Fe at 1.99 Å (Cu–O–Fe 144°) and 3 Ba (1 at 2.77 and 2 at 2.95 Å)"}, "shortest_distances_of_other_pairs_Å": {"Ba–Cu": 3.1, "Ba–Fe": 3.56, "Cu–Fe": 3.61, "Ba–Ba": 3.81}, "lowest_mixture_of_other_formulas": [{"formula": "Ba2Cu3O6", "space_group": "P2/m", "share_of_atoms": 0.5, "formation_energy_eV_per_atom": -1.689, "structure_is_from": "Alexandria"}, {"formula": "Ba2Fe2O5", "space_group": "P2_1/c", "share_of_atoms": 0.409, "formation_energy_eV_per_atom": -2.365, "structure_is_from": "the Materials Project"}, {"formula": "CuO", "space_group": "C2/c", "share_of_atoms": 0.091, "formation_energy_eV_per_atom": -0.845, "structure_is_from": "the Materials Project"}], "energy_above_that_mixture_meV_per_atom": 145}, "structure": {"cell": {"a": 5.806, "c": 15.928}, "sites": [["Ba", "6c", 0, 0, 0.2233], ["Cu", "6c", 0, 0, 0.418], ["Fe", "3a", 0, 0, 0], ["O", "18h", 0.1541, 0.8459, 0.0788]], "relaxed_in": "r²SCAN+U (U = 2.5 eV on Fe)", "before_relaxation": {"source": "a calculated one from the Alexandria database", "space_group": "R-3m", "cell": {"a": 5.867, "c": 16.315}, "sites": [["Ba", "6c", 0, 0, 0.222], ["Cu", "6c", 0, 0, 0.4167], ["Fe", "3a", 0, 0, 0], ["O", "18h", 0.1538, 0.8462, 0.0794]]}}, "notes_on_the_results": {"notes": ["Through its 9 O, Ba shares faces with 3 Ba and 1 Fe, edges with 3 Cu and 3 Fe, and corners with 6 Ba and 3 Cu. Through its 3 O, Cu shares edges with 3 Ba, and corners with 3 Ba and 3 Fe. Through its 6 O, Fe shares faces with 2 Ba, edges with 6 Ba, and corners with 6 Cu.", "The magnetic order is undecided, since the lowest states are too close to rank with confidence.", "Occupations of the d shells' natural orbitals, out of 1 for each spin, with U = 2.5 eV on Fe: Fe, majority 0.99 × 3, 0.95 × 2 and minority 0.28 × 2, 0.11 × 3.", "The electrons with a U may settle in several states, and this is the lowest that a search found in this cell.", "The crystal comes out as a metal with its U, which suits insulators: a U favours moments, and an order of charges or orbitals that would open a gap can be missed."]}, "run_times": {"relaxation_and_ground_state": ["The learned potential PET-OMat, first guess at the structure, which DFT may not use (11 atoms): 7 s on 4 vCPUs (AMD EPYC).", "r²SCAN+U single point, 17 runs (11 atoms): from 8 s (50 k-points, spin-polarised, light settings) to 21 s (200 k-points, spin-polarised, light settings) on 4 vCPUs (AMD EPYC), summing to 3.8 min.", "r²SCAN+U single point, 9 runs (spin-polarised): from 8 s (22 atoms, 100 k-points, light settings) to 27 s (22 atoms, 392 k-points) on 16 vCPUs (AMD EPYC), summing to 2.3 min.", "r²SCAN+U search for the lowest filling of the orbitals, 2 runs (11 atoms, 16 k-points, spin-polarised, light settings): 7 to 17 s each on 4 vCPUs (AMD EPYC).", "r²SCAN+U relaxation, 3 runs (spin-polarised): from 18 s (11 atoms, 320 k-points, 5 steps) to 23 s (22 atoms, 196 k-points, 5 steps) on 16 vCPUs (AMD EPYC), summing to 59 s.", "r²SCAN+U single point with band energies, 2 runs (11 atoms, 784 k-points, spin-polarised): 11 s (bands at 11 k-points) and 30 s (bands at 189 k-points) on 16 vCPUs (AMD EPYC).", "Together these used 80 vCPU-minutes."]}}